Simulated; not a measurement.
{"formula": "SrZnPuO5", "space_group": "C2/c", "property": "relaxed structure and formation energy", "method": {"name": "r²SCAN+U (U = 1 eV on Pu)", "program": "dft", "known_error": "On 18 oxides and halides of Np and Pu in our tests, each left out of the fit of its elements' energies, it missed measured formation enthalpies by 0.04 eV per atom on average, but, partly against estimated enthalpies, it put some halides 0.05 to 0.27 too low."}, "notes": ["A learned potential took the relaxation's first steps, and DFT finished it. No distortion of lower symmetry was looked for, except any that an order of spins or orbitals brings, so the crystal may be unstable against one.", "The values with spin–orbit coupling rest on a further run, with no atom moved and the spins started along c. All the others leave it out.", "The hull is built from a list of measured and predicted phases of these elements, in the same method. Most of those were relaxed by a learned potential and then loosely by DFT, which in a few left the potential's cell as it was.", "The energies of the metals with a U, and of O₂, F₂ and Cl₂, each have a shift that is fitted to measured formation enthalpies.", "The density takes Pu's mass number as 244.", "A label such as O1 counts that element's sites, in the structure's order.", "The formation energy is relative to fcc Sr (ferromagnetic in r²SCAN, unlike the real metal; the moments lower that metal by about 8 meV per Sr atom), hcp Zn, Pu's fitted energy and O₂'s fitted energy.", "Our list of phases has no other structure of this formula, so none was compared.", "The moments on plutonium are the spins alone, without the orbital moment, which opposes the spin and is usually as large or larger. The real moments on plutonium, and their order, may be quite different, or they may vanish.", "Plutonium has no stable isotope, so this crystal is radioactive.", "Its gap is called direct or indirect in the zone of the magnetic cell, which is twice as large as the crystal's primitive cell and folds its bands.", "The formation energy isn't corrected for spin–orbit coupling.", "In our tests on NpO₂ and PuO₂, the gap in r²SCAN+U was 0.9 to 1.4 eV too narrow (against the measured gaps in McCleskey et al., J. Appl. Phys. 113, 013515, 2013).", "With spin–orbit coupling a gap in r²SCAN+U is usually too narrow, so it needn't be nearer the real one than the gap without.", "r²SCAN+U can choose the wrong magnetic order, or give one to a crystal that really has none."], "caution": "Some of these results are doubtful; see the notes after them.", "values": {"formation_energy_eV_per_atom": -2.589, "energy_above_hull_meV_per_atom": 82, "band_gap_eV": 1.35, "gap_is_direct": true, "least_direct_gap_eV": 1.35, "density_g_per_cm3": 6.49, "volume_Å3_per_atom": 15.25, "magnetic_order": "antiferromagnetic", "kind_of_order_is_decided_in_this_method": true, "net_moment_μB_per_formula_unit": 0.0, "band_gap_with_spin_orbit_eV": 1.23, "dimensions_of_bonding": 3, "is_polar": false, "nearest_neighbours_Å": {"Zn–O": 1.93, "Pu–O": 1.98, "Sr–O": 2.45}, "neighbours": {"Sr": "7 O at 2.45 to 2.79 Å", "Zn": "4 O (2 at 1.93 and 2 at 1.98 Å) [ZnO₄ tetrahedron, angles 91 to 119°]", "Pu": "6 O (2 at 1.98, 2 at 2.10 and 2 at 2.11 Å) [PuO₆ octahedron, angles 85 to 95°]", "O1": "2 Pu at 2.11 Å (143° apart) and 1 Sr at 2.45 Å", "O2": "1 Zn at 1.93 Å, 1 Pu at 2.10 Å and 2 Sr at 2.58 and 2.79 Å", "O3": "1 Pu at 1.98 Å, 1 Zn at 1.98 Å and 1 Sr at 2.57 Å"}, "shortest_distances_of_other_pairs_Å": {"Sr–Zn": 3.52, "Zn–Pu": 3.54, "Sr–Pu": 3.63, "Pu–Pu": 3.99}, "lowest_mixture_of_other_formulas": [{"formula": "SrPuO4", "space_group": "Pbcm", "share_of_atoms": 0.75, "formation_energy_eV_per_atom": -2.991, "structure_is_by_analogy": true}, {"formula": "ZnO", "space_group": "P6_3mc", "share_of_atoms": 0.25, "formation_energy_eV_per_atom": -1.71, "structure_is_from": "the Materials Project"}], "energy_above_that_mixture_meV_per_atom": 82}, "structure": {"cell": {"a": 7.109, "b": 9.568, "c": 7.982, "beta": 115.97}, "sites": [["Sr", "4e", 0, 0.3257, 0.25], ["Zn", "4e", 0, 0.6941, 0.25], ["Pu", "4a", 0, 0, 0], ["O", "4e", 0, 0.0701, 0.25], ["O", "8f", 0.0987, 0.2041, 0.596], ["O", "8f", 0.2009, 0.4506, 0.9039]], "relaxed_in": "r²SCAN+U (U = 1 eV on Pu)", "before_relaxation": {"source": "a calculated one from the Alexandria database", "space_group": "C2/c", "cell": {"a": 7.252, "b": 9.665, "c": 8.027, "beta": 116.57}, "sites": [["Sr", "4e", 0, 0.3248, 0.25], ["Zn", "4e", 0, 0.6939, 0.25], ["Pu", "4a", 0, 0, 0], ["O", "4e", 0, 0.0666, 0.25], ["O", "8f", 0.0957, 0.204, 0.5928], ["O", "8f", 0.2024, 0.4515, 0.9013]]}}, "notes_on_the_results": {"notes": ["Through its 7 O, Sr shares edges with 2 Sr, 1 Zn and 4 Pu, and corners with 4 Zn. Through its 4 O, Zn shares an edge with 1 Sr, and corners with 4 Sr and 4 Pu. Through its 6 O, Pu shares edges with 4 Sr, and corners with 4 Zn and 2 Pu (Pu–O–Pu 143°).", "Occupations of the f shells' natural orbitals, out of 1 for each spin, with U = 1 eV on Pu: Pu, majority 0.99, 0.98, 0.54, 0.43, 0.31, 0.21, 0.20 and minority 0.31, 0.25, 0.23, 0.14 × 2, 0.08, 0.00. These 5f orbitals are found without spin–orbit coupling, which would mix them, so the real states are combinations of them.", "The electrons with a U may settle in several states, and this is the lowest that a search found in this cell.", "Its band edges weren't searched for again with spin–orbit coupling, so its gap with that may be too wide."]}, "run_times": {"relaxation_and_ground_state": ["The learned potential PET-OMat, first guess at the structure, which DFT may not use (16 atoms): 9 s on 4 vCPUs (AMD EPYC).", "r²SCAN+U single point, 9 runs: from 14 s (16 atoms, 30 k-points, light settings) to 90 s (16 atoms, 45 k-points, spin-polarised) on 4 vCPUs (Intel Xeon), summing to 7.2 min.", "r²SCAN+U single point, 11 runs (spin-polarised): from 16 s (32 atoms, 16 k-points, light settings) to 99 s (32 atoms, 96 k-points) on 16 vCPUs, summing to 8.2 min.", "r²SCAN+U search for the lowest filling of the orbitals, 2 runs (spin-polarised, light settings): 65 s (32 atoms, 6 k-points) and 66 s (16 atoms, 12 k-points) on 4 vCPUs (Intel Xeon).", "r²SCAN+U relaxation (16 atoms, 45 k-points, spin-polarised, 9 steps): 50 s on 16 vCPUs (AMD EPYC).", "r²SCAN+U single point with band energies, 3 runs (32 atoms, spin-polarised): from 32 s (18 k-points, bands at 10 k-points) to 24 min (96 k-points, bands at 109 k-points) on 16 vCPUs, summing to 29 min.", "r²SCAN+U+SOC single point with band energies (32 atoms, 18 k-points, bands at 10 k-points): 12 min on 16 vCPUs (Intel Xeon).", "Together these used 14 vCPU-hours."]}}